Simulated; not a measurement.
{"formula": "Mg5TiO4(BO3)2", "space_group": "Pmc2_1", "property": "effective masses", "method": {"name": "r²SCAN without spin–orbit coupling or phonons, as the bare bands' conductivity masses, averaged over each edge's carriers at 300 K", "program": "The DFT code and BoltzTraP2 26.3.1"}, "notes": ["A carrier's mass is the harmonic mean over directions.", "The distance to the next band is the least at one k-point, among the states within 0.1 eV of the edge.", "Values are capped at 50 mₑ. A heavier mass is only rough, and the interpolation's noise can make it far too light.", "Coordinates of k are in the reciprocal axes of the conventional cell."], "caution": "Some of these results are doubtful; see the notes after them.", "structure": {"cell": {"a": 3.012, "b": 9.283, "c": 12.334}, "sites": [["Mg", "2a", 0, 0.2346, 0], ["Mg", "2a", 0, 0.239, 0.2764], ["Mg", "2a", 0, 0.2367, 0.5671], ["Mg", "2b", 0.5, 0.018, 0.1629], ["Mg", "2b", 0.5, 0.2302, 0.7763], ["Ti", "2b", 0.5, 0.4915, 0.3969], ["B", "2b", 0.5, 0.0287, 0.4206], ["B", "2b", 0.5, 0.4836, 0.1412], ["O", "2a", 0, 0.133, 0.7068], ["O", "2a", 0, 0.1525, 0.1371], ["O", "2a", 0, 0.3658, 0.4251], ["O", "2a", 0, 0.3738, 0.8602], ["O", "2b", 0.5, 0.1066, 0.326], ["O", "2b", 0.5, 0.1029, 0.5169], ["O", "2b", 0.5, 0.1221, 0.9218], ["O", "2b", 0.5, 0.371, 0.638], ["O", "2b", 0.5, 0.4085, 0.0417], ["O", "2b", 0.5, 0.4101, 0.2409]], "relaxed_in": "r²SCAN", "starting_structure": "a calculated one from the Materials Project"}, "values": {"electron_mass_mₑ": 4.8, "electron_masses_by_direction_mₑ": {"along a": 1.6, "along c": "over 50", "along b": "over 50"}, "electron_density_of_states_mass_mₑ": 11, "effective_density_of_conduction_states_at_300_K_per_cm3": 9e+20, "conduction_bottom_at": "zone-boundary point k = (0.5, 0.5, 0)", "distance_to_the_next_conduction_band_eV": 0.0, "hole_mass_mₑ": 2.3, "hole_masses_by_direction_mₑ": {"along a": 0.79, "along c": 42, "along b": "over 50"}, "hole_density_of_states_mass_mₑ": 6.3, "effective_density_of_valence_states_at_300_K_per_cm3": 4e+20, "valence_top_at": "zone-boundary point k = (0, 0.5, 0)", "distance_to_the_next_valence_band_eV": 0.0}, "ground_state": {"method": "r²SCAN", "program": "dft", "energy_above_hull_meV_per_atom": 57, "magnetic_order": "none"}, "notes_on_the_results": {"notes": ["Electrons, whose edge lies at the zone-boundary point k = (0.5, 0.5, 0): 1.60 mₑ along a, 2300 along c and 4600 along b, with a harmonic mean of 4.78. Their density-of-states mass, with all bands and valleys, is 10.9 mₑ. Two bands meet at the edge, to within 5 meV.", "Holes, whose edge lies at the zone-boundary point k = (0, 0.5, 0): 0.79 mₑ along a, 42.4 along c and 2300 along b, with a harmonic mean of 2.33. Their density-of-states mass, with all bands and valleys, is 6.34 mₑ. At the edge's own wavevector, the next band lies 0.04 eV lower. Among the states within 0.1 eV of the edge, that vertical distance falls to zero.", "The gap of these bands, 0.87 eV, is well under HSE06's with spin–orbit coupling, 2.08, so their edges may be other states than the real ones, or have other shapes.", "The remaining notes are on the crystal's structure and ground state.", "At its size, the gap in r²SCAN is typically 20 to 40% too narrow, by our tests, and can be under half the real one."], "on_the_method": {"known_error": "We have no test on bands as narrow as its electrons', whose masses depend strongly on the functional, and whose real carriers often hop as small polarons."}}, "run_times": {"this_property": ["r²SCAN single point with band energies, 5 runs (36 atoms, 72 k-points): from 16 s (bands at 40 k-points) to 94 s (bands at 320 k-points) on 16 vCPUs (AMD EPYC), summing to 5.1 min.", "BoltzTraP2, band interpolation and Boltzmann transport (36 atoms, 5 bands, 338 irreducible k-points): 4 s on 4 vCPUs (AMD EPYC).", "Together these used 82 vCPU-minutes."]}}